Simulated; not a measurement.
{"material": "amorphous CaZrO₃ on 4H-SiC", "family": "amorphous insulators on GaN and silicon carbide", "design": {"channel": "4H-SiC", "host": "Zr", "guest": "Ca", "share": 0.5, "nitrogen": 0}, "what": "one cell of amorphous CaZrO₃", "formula": "Ca21Zr21O63", "method": "Quenched from the melt with the learned potential PET-MAD, which also gave the vibrations, and relaxed with its cell in r²SCAN (our DFT code). The gap with vibrations is from one snapshot, so its difference from the gap at rest is noisy. A gap is at Γ. It passes over one filled level for every 20 anions, and up to as many empty ones that are spread over fewer than ten atoms. The optical permittivity is from r²SCAN in VASP.", "check_against_measurements": {"summary": "Barriers for holes were compared with 18 photoemission values from three groups, mostly of simple oxides on GaN. A change of insulator within one group's values was 0.63 eV off, against 1.03 eV for predicting no change, but among the metal oxides alone it was hardly better than predicting no change. Barriers for electrons failed the same check (1.6 eV off, no better than no change), and oxynitrides, the interface's own dipole and the other properties are unchecked.", "properties": {"barrier for holes": {"bar": "missed, with an error in a change of 0.63 eV, where 0.5 was allowed and predicting no change gives 1.03", "least_change_taken_as_resolved": "0.65 eV"}}, "failed": {"barrier for electrons": "an error in a change of 1.63 eV, against a bar of 0.50 and 1.60 for predicting no change"}}, "known_limit": "Against 12 measured cases on GaN and SiC, ten of this method's conduction edges were within about 0.8 eV, as often high as low. MgO's was about 3 eV too low, and that of an oxide of Al and Ti 1.5 eV too high. So a change in the barrier for electrons between insulators was no better than predicting none.", "caveats": ["By our own rule, a cell is partly crystallised if its cations' strongest Bragg peak is over half a perfect crystal's. Glassy ones have 0.15 to 0.4 of it, and some lie between.", "The hybrid's gaps of these glasses can miss those of real films by about 2 eV either way. Silica's is 9.9 eV against a measured 8.9 (Afanas'ev and Stesmans, 2000), and MgO's barriers on GaN are 2.3 eV for holes and 0.1 for electrons, against a measured 1.2 and 2.8 (Supardan and colleagues, 2019)."], "quench_ps": 13.8, "partly_crystallised": false, "density_g_cm3": 4.158, "optical_permittivity_zz": 3.599, "gap_ev": {"r2scan": 4.218, "hse06": 5.248, "dielectric_dependent_pbe0": 6.244, "dielectric_dependent_pbe0_with_vibrations": 5.616}, "cations": {"Ca": {"anions_around": 6.048, "median_bond_angstrom": 2.376}, "Zr": {"anions_around": 6.095, "median_bond_angstrom": 2.118}}, "largest_force_left_ev_angstrom": 0.05, "structure_from_learned_potential": {"lattice_angstrom": [[11.693, 0.0, 0.0], [0.0, 11.693, 0.0], [0.0, 0.0, 11.693]], "sites_fractional": [["O", 0.4105, 0.8489, 0.2048], ["Zr", 0.0054, 0.1579, 0.2187], ["O", 0.6903, 0.7659, 0.7236], ["O", 0.1789, 0.3051, 0.4002], ["O", 0.319, 0.5136, 0.3068], ["O", 0.8767, 0.6258, 0.1822], ["Ca", 0.5263, 0.751, 0.0638], ["Ca", 0.748, 0.2232, 0.3409], ["Zr", 0.5552, 0.8602, 0.7603], ["Ca", 0.4805, 0.4473, 0.1856], ["Ca", 0.8187, 0.9092, 0.8132], ["Ca", 0.2096, 0.114, 0.4722], ["Ca", 0.8038, 0.5198, 0.3588], ["O", 0.5956, 0.2826, 0.7301], ["O", 0.9709, 0.2935, 0.6491], ["O", 0.0829, 0.3003, 0.167], ["Ca", 0.6267, 0.0325, 0.5051], ["O", 0.7065, 0.4985, 0.653], ["O", 0.6838, 0.3894, 0.4204], ["Zr", 0.0348, 0.3429, 0.4828], ["O", 0.8122, 0.4155, 0.1741], ["O", 0.1174, 0.056, 0.2983], ["Zr", 0.7294, 0.3038, 0.0653], ["Ca", 0.0243, 0.6484, 0.8466], ["O", 0.9789, 0.471, 0.4004], ["O", 0.458, 0.1478, 0.8569], ["O", 0.5688, 0.011, 0.6815], ["O", 0.2915, 0.9576, 0.3993], ["O", 0.1817, 0.8168, 0.1612], ["Zr", 0.3085, 0.6824, 0.2531], ["Zr", 0.4652, 0.168, 0.2311], ["Ca", 0.816, 0.3794, 0.7607], ["O", 0.9345, 0.8344, 0.2297], ["Zr", 0.1212, 0.3729, 0.7564], ["O", 0.0924, 0.4667, 0.8905], ["O", 0.9289, 0.7705, 0.7217], ["O", 0.1904, 0.8972, 0.6919], ["O", 0.1417, 0.4466, 0.5937], ["Ca", 0.2631, 0.5351, 0.9834], ["O", 0.6353, 0.958, 0.8833], ["Zr", 0.8821, 0.1365, 0.5931], ["O", 0.7342, 0.1882, 0.5359], ["Zr", 0.2929, 0.8245, 0.8156], ["Zr", 0.2255, 0.3896, 0.2344], ["O", 0.1427, 0.6735, 0.3335], ["Zr", 0.1575, 0.0652, 0.762], ["O", 0.3831, 0.7157, 0.3972], ["Ca", 0.2851, 0.8188, 0.5238], ["O", 0.4941, 0.5102, 0.5319], ["O", 0.6219, 0.5864, 0.2505], ["Ca", 0.0677, 0.9143, 0.9981], ["O", 0.406, 0.8033, 0.6843], ["O", 0.0852, 0.8008, 0.516], ["Zr", 0.803, 0.6435, 0.6561], ["O", 0.5398, 0.0355, 0.1383], ["O", 0.8603, 0.3393, 0.9478], ["O", 0.444, 0.2891, 0.5628], ["O", 0.9901, 0.735, 0.0182], ["O", 0.3186, 0.0926, 0.1438], ["O", 0.3944, 0.6192, 0.1109], ["Ca", 0.0475, 0.6195, 0.4974], ["O", 0.8599, 0.9386, 0.0018], ["O", 0.1358, 0.5449, 0.1406], ["O", 0.3007, 0.3695, 0.0827], ["O", 0.1089, 0.2149, 0.8435], ["O", 0.8083, 0.1215, 0.7553], ["Ca", 0.9839, 0.4375, 0.0674], ["Zr", 0.5636, 0.9208, 0.2831], ["Ca", 0.5553, 0.6571, 0.4319], ["Zr", 0.0472, 0.6962, 0.195], ["O", 0.4959, 0.0708, 0.3631], ["O", 0.6783, 0.8424, 0.1715], ["Ca", 0.3288, 0.4262, 0.4879], ["Zr", 0.2518, 0.9598, 0.2399], ["O", 0.0079, 0.9833, 0.8127], ["Ca", 0.7245, 0.0354, 0.1097], ["O", 0.8431, 0.1823, 0.1614], ["Ca", 0.9199, 0.1455, 0.9241], ["O", 0.2434, 0.9804, 0.8988], ["O", 0.9225, 0.5399, 0.7221], ["O", 0.604, 0.2626, 0.1929], ["Ca", 0.2083, 0.2074, 0.0208], ["Zr", 0.4045, 0.2494, 0.724], ["O", 0.9441, 0.206, 0.413], ["Ca", 0.8186, 0.8637, 0.3882], ["O", 0.6172, 0.8426, 0.4265], ["O", 0.4453, 0.8321, 0.9051], ["O", 0.2933, 0.3684, 0.7791], ["O", 0.2114, 0.6924, 0.8677], ["O", 0.8366, 0.6691, 0.492], ["O", 0.6262, 0.4412, 0.0371], ["Zr", 0.0149, 0.8918, 0.6299], ["O", 0.0536, 0.0932, 0.0677], ["O", 0.7168, 0.0216, 0.3183], ["O", 0.374, 0.3021, 0.286], ["Zr", 0.7212, 0.5588, 0.1197], ["Zr", 0.833, 0.7958, 0.0907], ["Ca", 0.4289, 0.0103, 0.9883], ["O", 0.063, 0.0695, 0.6035], ["O", 0.7188, 0.688, 0.0062], ["O", 0.7023, 0.1658, 0.9636], ["Zr", 0.5996, 0.3855, 0.5645], ["O", 0.2801, 0.144, 0.6649], ["O", 0.8622, 0.9629, 0.5627], ["Zr", 0.6324, 0.1264, 0.81]]}, "structure_after_r2scan": {"lattice_angstrom": [[11.611, 0.17, 0.375], [0.17, 11.741, -0.181], [0.375, -0.181, 11.048]], "sites_fractional": [["O", 0.4148, 0.8326, 0.1257], ["Zr", 0.0099, 0.1814, 0.2372], ["O", 0.6776, 0.7645, 0.7178], ["O", 0.1459, 0.2805, 0.3666], ["O", 0.3078, 0.5331, 0.3158], ["O", 0.872, 0.6193, 0.1926], ["Ca", 0.5223, 0.7134, 0.9748], ["Ca", 0.747, 0.2571, 0.3448], ["Zr", 0.5528, 0.8814, 0.6908], ["Ca", 0.4675, 0.4467, 0.1927], ["Ca", 0.8117, 0.8946, 0.8073], ["Ca", 0.2107, 0.1087, 0.4704], ["Ca", 0.8345, 0.5246, 0.3792], ["O", 0.5563, 0.2884, 0.8032], ["O", 0.9906, 0.282, 0.6434], ["O", 0.0778, 0.3108, 0.1429], ["Ca", 0.5854, 0.1024, 0.5118], ["O", 0.7183, 0.5071, 0.7178], ["O", 0.7115, 0.404, 0.4694], ["Zr", 0.0249, 0.3645, 0.4851], ["O", 0.8001, 0.4097, 0.1954], ["O", 0.0905, 0.0537, 0.3244], ["Zr", 0.7275, 0.3077, 0.0651], ["Ca", 0.0545, 0.6476, 0.8271], ["O", 0.0426, 0.4888, 0.3501], ["O", 0.3299, 0.1227, 0.8628], ["O", 0.5127, 0.0749, 0.6972], ["O", 0.3022, 0.9515, 0.34], ["O", 0.1762, 0.8116, 0.1407], ["Zr", 0.3192, 0.698, 0.2148], ["Zr", 0.4479, 0.1703, 0.2266], ["Ca", 0.8633, 0.3884, 0.7596], ["O", 0.9275, 0.8252, 0.2564], ["Zr", 0.1402, 0.3369, 0.7406], ["O", 0.0493, 0.4579, 0.8452], ["O", 0.9235, 0.7397, 0.7185], ["O", 0.2302, 0.9421, 0.6374], ["O", 0.1688, 0.4251, 0.578], ["Ca", 0.2805, 0.509, 0.9614], ["O", 0.6343, 0.9705, 0.8342], ["Zr", 0.879, 0.1167, 0.5737], ["O", 0.7258, 0.228, 0.635], ["Zr", 0.2943, 0.7948, 0.7627], ["Zr", 0.2029, 0.4091, 0.2466], ["O", 0.1595, 0.7179, 0.3454], ["Zr", 0.1902, 0.0614, 0.7726], ["O", 0.4303, 0.753, 0.339], ["Ca", 0.2901, 0.8185, 0.4804], ["O", 0.5004, 0.5122, 0.5723], ["O", 0.6027, 0.5703, 0.2859], ["Ca", 0.0627, 0.8944, 0.9901], ["O", 0.4182, 0.7787, 0.6195], ["O", 0.1517, 0.7441, 0.6352], ["Zr", 0.7983, 0.6453, 0.6462], ["O", 0.526, 0.0233, 0.1285], ["O", 0.863, 0.3326, 0.9498], ["O", 0.4808, 0.2793, 0.5729], ["O", 0.9851, 0.7253, 0.0239], ["O", 0.3099, 0.1001, 0.1379], ["O", 0.402, 0.6023, 0.0837], ["Ca", 0.1106, 0.6032, 0.5033], ["O", 0.8502, 0.9308, 0.0135], ["O", 0.1423, 0.5536, 0.1292], ["O", 0.3082, 0.369, 0.0977], ["O", 0.0957, 0.1989, 0.8521], ["O", 0.8347, 0.0917, 0.7597], ["Ca", 0.9762, 0.4492, 0.0614], ["Zr", 0.5014, 0.9057, 0.2655], ["Ca", 0.5541, 0.6687, 0.4712], ["Zr", 0.0478, 0.6941, 0.2067], ["O", 0.4838, 0.0689, 0.3564], ["O", 0.6791, 0.8736, 0.2329], ["Ca", 0.3621, 0.4105, 0.4918], ["Zr", 0.2026, 0.978, 0.2046], ["O", 0.0277, 0.9542, 0.8047], ["Ca", 0.7134, 0.0446, 0.1254], ["O", 0.8522, 0.1787, 0.164], ["Ca", 0.9245, 0.1348, 0.9373], ["O", 0.2349, 0.9249, 0.8834], ["O", 0.9303, 0.5162, 0.571], ["O", 0.6028, 0.2461, 0.1988], ["Ca", 0.2189, 0.2204, 0.013], ["Zr", 0.4093, 0.23, 0.739], ["O", 0.9259, 0.2417, 0.4096], ["Ca", 0.7795, 0.8787, 0.4196], ["O", 0.594, 0.9, 0.5117], ["O", 0.4471, 0.8271, 0.8425], ["O", 0.2938, 0.3599, 0.8153], ["O", 0.2424, 0.6634, 0.8513], ["O", 0.7609, 0.6818, 0.4811], ["O", 0.6268, 0.4478, 0.0465], ["Zr", 0.0374, 0.8912, 0.6383], ["O", 0.0802, 0.0687, 0.0908], ["O", 0.7724, 0.0787, 0.4388], ["O", 0.3722, 0.3079, 0.3131], ["Zr", 0.7087, 0.56, 0.1492], ["Zr", 0.8268, 0.7948, 0.1156], ["Ca", 0.4172, 0.9814, 0.9692], ["O", 0.0523, 0.0584, 0.5855], ["O", 0.7028, 0.6983, 0.0405], ["O", 0.7059, 0.1612, 0.9671], ["Zr", 0.6146, 0.3967, 0.6187], ["O", 0.2507, 0.1917, 0.653], ["O", 0.8787, 0.9298, 0.5846], ["Zr", 0.6629, 0.1387, 0.794]]}, "run_times": ["r²SCAN and HSE06 on the channel's crystal in our DFT code (8 atoms): 8 s on 16 vCPUs (Intel Xeon).", "melt, quench and vibrations of the glass with PET-MAD, 6 runs (105 atoms): 1,659 to 1,747 s each on 4 vCPUs (AMD EPYC).", "r²SCAN relaxation of the glass in our DFT code, 6 runs (105 atoms): 138 to 1,186 s each on 16 vCPUs (AMD EPYC, Intel Xeon).", "levels of the glass in our DFT code, once with HSE06 and twice with dielectric-dependent PBE0, 6 runs (105 atoms): 215 to 471 s each on 16 vCPUs (AMD EPYC, Intel Xeon).", "melt and quench of the insulator on the channel with PET-MAD, 10 runs (275 atoms): 671 to 1,191 s each on 16 vCPUs (AMD EPYC, Intel Xeon).", "r²SCAN relaxation of the stack in our DFT code, 10 runs (371 atoms): 197 to 833 s each on 16 vCPUs (AMD EPYC, Intel Xeon)."]}